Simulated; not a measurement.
{"formula": "LaTiO3", "space_group": "R-3c", "property": "refractive index and optical absorption", "method": {"name": "r²SCAN+U by independent particles, moved to HSE06's gap, without excitons, local fields, phonons or spin–orbit coupling", "program": "dft", "known_error": "We have no test on magnets, and in our tests on 54 other crystals with direct gaps over 1.2 eV, it missed the refractive index measured below the gap by 3% on average."}, "notes": ["In a magnet one shift for all transitions is crude, and those within an ion's own shell, which colour many such crystals, are missing. r²SCAN+U misplaces the f levels of La, so the transitions from or to them are unreliable.", "HSE06 can hold up moments and open a false gap in a compound that is really a metal, as many with one d electron or a mixed valence are.", "The onsets share the error of HSE06's gap. In our tests on seven magnetic oxides of Ti or V, HSE06's gap was 0.9 to 2.2 eV wider than the measured one.", "Coordinates of k are in the reciprocal axes of the conventional cell.", "The remaining notes are on the crystal's structure and ground state.", "r²SCAN+U can choose the wrong magnetic order, or give one to a crystal that really has none.", "A U can give moments to a compound with one d electron that really has none, as it does the metal SrVO₃, and VO₂, whose ions really pair."], "values": {"refractive_index_at_long_wavelengths": 2.28, "electronic_permittivity": 5.21, "refractive_index_at_589_nm": 2.47, "refractive_index_at_589_nm_by_polarisation": {"across c": 2.42, "along c": 2.56}, "birefringence_at_long_wavelengths": 0.066, "birefringence_at_589_nm": 0.138, "abbe_number": null, "onset_of_direct_absorption_at_1_per_μm_eV": 2.45, "onset_above_band_gap_eV": 0.5, "onset_of_direct_absorption_at_10_per_μm_eV": 2.5, "direct_absorption_at_589_nm_per_μm": 0, "efficiency_of_an_ideal_solar_cell_0.5_μm_thick_by_direct_absorption_percent": 9.3}, "structure": {"cell": {"a": 5.749, "c": 13.13}, "sites": [["La", "6a", 0, 0, 0.25], ["Ti", "6b", 0, 0, 0], ["O", "18e", 0.4184, 0, 0.25]], "relaxed_in": "r²SCAN+U (U = 1.4 eV on Ti)", "starting_structure": "a calculated one from the Open Quantum Materials Database"}, "ground_state": {"method": "r²SCAN+U", "program": "dft", "energy_above_hull_meV_per_atom": 11, "magnetic_order": "antiferromagnetic"}, "notes_on_the_results": {"notes": ["Every transition is moved up by 0.88 eV, which makes the least direct gap 2.45 eV, as in HSE06. The band gap in HSE06 is 1.95 eV, and without phonons nothing is absorbed between the two.", "The transition across r²SCAN+U's least direct gap, at a point near k = (0.05, 0, 0.65), is weak: its Kane energy 2|p|²/m is 0.03 eV, as a mean over polarisations (0.05 across c and 0.00 along c). No transition at that point up to 3.0 eV higher has a mean Kane energy of 1 eV. But absorption is strong just above that gap, so the transition across the least direct gap doesn't describe the edge.", "Up to 9 eV, the mean ε₂, smoothed, has peaks of 2.5 at 2.6 eV, 2.8 at 3.5 eV, 1.0 at 4.4 eV and 6.2 at 6.9 eV.", "The mean index rises by 0.3715 from 656 to 486 nm, for an Abbe number of 4.0, which doesn't count, since the crystal absorbs at or near those wavelengths.", "Sunlight (AM1.5G) offers 15.8 mA/cm² above the band gap of 1.95 eV, of which a film 500 nm thick on a mirror, with no reflection at its front, absorbs 6.2 by direct transitions. With only the radiative loss of a perfect absorber with that gap, a film's efficiency would be 9.3%. With so indirect a gap a real film also absorbs with a phonon's help, as silicon does, and could be far more efficient.", "The remaining notes are on the crystal's structure and ground state.", "The crystal lies 11 meV per atom above another structure of this formula, a measured one (COD 1532652) in space group Pnma."]}, "run_times": {"this_property": ["HSE06 single point with band energies (10 atoms, 4×4×4 k-mesh, bands at 3 k-points, spin-polarised): 28 s on 16 vCPUs (AMD EPYC).", "r²SCAN+U single point with independent-particle optics, 2 runs (10 atoms, 432 k-points, spin-polarised): 16 s (1 k-point for the optics, 49 empty bands) and 6.3 min (63 empty bands) on 16 vCPUs (AMD EPYC).", "Together these used 1.9 vCPU-hours."]}}